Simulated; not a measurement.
{"formula": "Li4FeO4", "space_group": "P-1", "property": "magnetic ground state among collinear orders", "method": {"name": "r²SCAN+U (U = 2.5 eV on Fe)", "program": "dft", "known_error": "On oxides and halides with a U in our tests, it told rightly whether a magnet has a net moment or is an antiferromagnet in 158 of 184, missed measured ordered moments by 0.3 μB on average, and gave an order to 10 of 11 that really have none. Its competing phases and elements may have used any of our builds. Put on one zero, their energies agreed within 0.13 meV per atom in nine of ten, but about one magnetic run in fifty ended in another state."}, "notes": ["The moments are spins alone, and a site's is that within a sphere whose radius is about 0.4 of its atom's shortest bond.", "A label such as O1 counts that element's sites, in the structure's order.", "In our tests on oxides, the gap in r²SCAN with a U missed measured ones by 0.5 eV on average, and was about as often too wide as too narrow."], "caution": "Some of these results are doubtful; see the notes after them.", "values": {"magnetic_order": "antiferromagnetic", "kind_of_order_is_decided_in_this_method": true, "net_moment_μB_per_formula_unit": 0.0, "site_moments_μB": {"Fe": [3.1, -3.1], "O1": [0.14, -0.14], "O2": [0.08, -0.08], "O3": [0.07, -0.07], "O4": [0.08, -0.08]}, "list_of_orders": [{"order": "the ground state's order (spins opposed in all of the Fe–Fe pairs at 4.03 Å, all at 4.43 Å and all at 4.58 Å)", "energy_meV_per_magnetic_atom": -1.8}, {"order": "spins opposed in none of the Fe–Fe pairs at 4.03 Å, all at 4.43 Å and none at 4.58 Å", "energy_meV_per_magnetic_atom": -1.6}, {"order": "parallel spins", "energy_meV_per_magnetic_atom": 0}, {"order": "spins opposed in all of the Fe–Fe pairs at 4.03 Å, none at 4.43 Å and all at 4.58 Å", "energy_meV_per_magnetic_atom": 1.5}]}, "structure": {"cell": {"a": 5.035, "b": 5.299, "c": 7.683, "alpha": 70.61, "beta": 77.6, "gamma": 65.78}, "sites": [["Li", "2i", 0.1902, 0.3301, 0.2917], ["Li", "2i", 0.2484, 0.5604, 0.9327], ["Li", "2i", 0.2517, 0.7386, 0.4991], ["Li", "2i", 0.2548, 0.0283, 0.0785], ["Fe", "2i", 0.239, 0.1036, 0.7243], ["O", "2i", 0.0043, 0.9395, 0.6925], ["O", "2i", 0.071, 0.3388, 0.8707], ["O", "2i", 0.3234, 0.3303, 0.5099], ["O", "2i", 0.4736, 0.8073, 0.8912]], "relaxed_in": "r²SCAN+U (U = 2.5 eV on Fe)", "starting_structure": "a calculated one from the Alexandria database"}, "ground_state": {"method": "r²SCAN+U", "program": "dft", "energy_above_hull_meV_per_atom": 64}, "notes_on_the_results": {"notes": ["By their coarse meshes of k-points, the list's energies can be several meV off.", "Spins are opposed in all of the Fe–Fe pairs at 4.03 Å and in all at 4.43 Å. The spins form alternating (−1 1 1) layers, 2.7 Å apart.", "This is the lowest state found from 18 collinear starts. The list's distances and energies, per Fe, are from rougher runs with fewer k-points, on the structure relaxed from parallel spins. With the full k-points, and relaxed only where that promised a gain, this state lies 1.8 meV per Fe below parallel spins. Relaxing this order promised next to no gain, so its structure is the one to which the parallel start relaxed. The list leaves out further states, from +2.3 up.", "The electrons with a U may settle in several states, and this is the lowest that a search found in this cell."]}}